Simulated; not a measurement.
{"formula": "Mn4(C2O4)(PO4)2·2H2O", "space_group": "P2_1/c", "property": "refractive index and optical absorption", "method": {"name": "r²SCAN+U+rVV10 by independent particles, moved to HSE06's gap, without excitons, local fields, phonons or spin–orbit coupling", "program": "dft", "known_error": "We have no test on magnets, and in our tests on 54 other crystals with direct gaps over 1.2 eV, it missed the refractive index measured below the gap by 3% on average."}, "notes": ["In a magnet one shift for all transitions is crude, and those within an ion's own shell, which colour many such crystals, are missing.", "The onsets share the error of HSE06's gap. In our tests on eight chalcogenides of divalent manganese, HSE06 missed the measured gap by 0.3 eV on average, and was about 1 eV too narrow in the one oxide.", "Coordinates of k are in the reciprocal axes of the conventional cell.", "The remaining notes are on the crystal's structure and ground state.", "In our tests on oxides of divalent Mn or Ni, the gap in r²SCAN with a U was mostly too narrow, by up to 1.8 eV.", "r²SCAN+U+rVV10 can choose the wrong magnetic order, or give one to a crystal that really has none."], "caution": "Some of these results are doubtful; see the notes after them.", "structure": {"cell": {"a": 10.164, "b": 6.499, "c": 10.058, "beta": 116.35}, "sites": [["Mn", "4e", 0.1154, 0.1473, 0.4726], ["Mn", "4e", 0.2357, 0.522, 0.7319], ["H", "4e", 0.2589, 0.0288, 0.7706], ["H", "4e", 0.3754, 0.1187, 0.7233], ["C", "4e", 0.4585, 0.0459, 0.5417], ["P", "4e", 0.1038, 0.6515, 0.3946], ["O", "4e", 0.0436, 0.0967, 0.2383], ["O", "4e", 0.0794, 0.673, 0.9857], ["O", "4e", 0.1595, 0.0341, 0.0026], ["O", "4e", 0.216, 0.7034, 0.3371], ["O", "4e", 0.2774, 0.1435, 0.7164], ["O", "4e", 0.3276, 0.0946, 0.4626], ["O", "4e", 0.473, 0.5645, 0.8199]], "relaxed_in": "r²SCAN+U+rVV10 (U = 1.7 eV on Mn)", "starting_structure": "a measured one from the Crystallography Open Database"}, "values": {"refractive_index_at_long_wavelengths": 1.62, "electronic_permittivity": 2.64, "refractive_index_at_589_nm": 1.64, "refractive_index_at_589_nm_by_polarisation": {"along b": 1.59, "at 32° from a": 1.63, "at 58° from c": 1.7}, "birefringence_at_long_wavelengths": 0.1, "birefringence_at_589_nm": 0.11, "abbe_number": 51, "onset_of_direct_absorption_at_1_per_μm_eV": 4.3, "onset_above_band_gap_eV": 0.62, "onset_of_direct_absorption_at_10_per_μm_eV": 6.41, "direct_absorption_at_589_nm_per_μm": 0, "efficiency_of_an_ideal_solar_cell_0.5_μm_thick_by_direct_absorption_percent": 0.2}, "ground_state": {"method": "r²SCAN+U+rVV10", "program": "dft", "energy_above_hull_meV_per_atom": 39, "magnetic_order": "antiferromagnetic"}, "notes_on_the_results": {"notes": ["Every transition is moved up by 1.20 eV, which makes the least direct gap 3.71 eV, as in HSE06. The band gap in HSE06 is 3.68 eV, and without phonons nothing is absorbed between the two.", "The transition across r²SCAN+U+rVV10's least direct gap, at a point near k = (0, 0.5, 0.33), is weak: its Kane energy 2|p|²/m is 0.01 eV, as a mean over polarisations. Several states lie at each end, and the Kane energy is summed over those at one end. No transition at that point up to 3.0 eV higher has a mean Kane energy of 1 eV.", "Direct absorption that is under 1 per μm, but can still matter in a thick piece, begins at the least direct gap of 3.71 eV.", "Some polarisation reaches 1 per μm at 3.71 eV, but from 3.81 to 4.04 eV none does, and only at 4.36 eV do they all. The first polarisation lies nearly perpendicular to the bc plane and the last along b, 90° apart. In between, the strongest absorption falls back to 0.06 per μm, at 4.25 eV.", "Up to 11 eV, the mean ε₂, smoothed by 0.1 eV, has peaks of 0.17 at 4.5 eV, 0.90 at 6.8 eV and 2.5 at 9.5 eV.", "A weaker band lies below the main absorption, and the onset at 1 per μm may be either's."]}, "run_times": {"this_property": ["HSE06 single point with band energies (52 atoms, 12 k-points, bands at 6 k-points, spin-polarised): 97 s on 32 vCPUs (AMD EPYC).", "r²SCAN+U+rVV10 single point with independent-particle optics (52 atoms, 72 k-points, 36-point k-mesh for the optics, 343 bands, k·p interpolation between the k-points, spin-polarised): 5.2 min on 16 vCPUs (AMD EPYC).", "r²SCAN+U+rVV10 single point with independent-particle optics (52 atoms, 72 k-points, 1 k-point for the optics, 116 empty bands, spin-polarised): 5.0 min on 16 vCPUs (AMD EPYC).", "Together these used 3.6 vCPU-hours."]}}